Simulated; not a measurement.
{"formula": "RbKSnS3", "space_group": "P-1", "property": "relaxed structure and formation energy", "method": {"name": "r²SCAN+rVV10", "program": "dft"}, "notes": ["A learned potential took the relaxation's first steps, and DFT finished it. No distortion of lower symmetry was looked for, except any that an order of spins or orbitals brings, so the crystal may be unstable against one.", "The values with spin–orbit coupling rest on a further run, with no atom moved. All the others leave it out.", "The hull is built from a list of measured and predicted phases of these elements, in the same method. Most of those were relaxed by a learned potential and then loosely by DFT, which in a few left the potential's cell as it was.", "A label such as S1 counts that element's sites, in the structure's order.", "The formation energy is relative to bcc Rb, bcc K, grey Sn and orthorhombic S₈.", "Our list of phases has no other structure of this formula, so none was compared.", "The gap in r²SCAN+rVV10 is typically 20 to 30% too narrow, by our tests."], "values": {"formation_energy_eV_per_atom": -1.113, "energy_above_hull_meV_per_atom": 0, "cohesive_energy_eV_per_atom": 3.52, "band_gap_eV": 2.75, "gap_is_direct": false, "least_direct_gap_eV": 2.77, "density_g_per_cm3": 3.06, "volume_Å3_per_atom": 30.66, "magnetic_order": "none", "formation_energy_with_spin_orbit_eV_per_atom": -1.111, "band_gap_with_spin_orbit_eV": 2.75, "least_direct_gap_with_spin_orbit_eV": 2.77, "dimensions_of_bonding": 3, "is_polar": false, "nearest_neighbours_Å": {"Sn–S": 2.34, "K–S": 3.13, "Rb–S": 3.31}, "neighbours": {"Rb": "7 S (6 at 3.31 to 3.53 and 1 at 3.97 Å) [1 more S at 4.45 Å]", "K": "7 S at 3.13 to 3.73 Å and 1 Sn at 3.70 Å", "Sn": "4 S (2 at 2.34, 1 at 2.46 and 1 at 2.49 Å) [SnS₄ tetrahedron, angles 93 to 120°]", "S1": "1 Sn at 2.34 Å, 3 K (1 at 3.24, 1 at 3.35 and 1 at 3.56 Å) and 2 Rb at 3.31 and 3.39 Å", "S2": "2 Sn at 2.46 and 2.49 Å (87° apart), 2 K at 3.28 and 3.73 Å and 2 Rb at 3.53 and 3.97 Å", "S3": "1 Sn at 2.34 Å, 2 K at 3.13 and 3.24 Å and 3 Rb (1 at 3.38, 1 at 3.41 and 1 at 3.51 Å)"}, "shortest_distances_of_other_pairs_Å": {"Sn–Sn": 3.4}, "lowest_mixture_of_other_formulas": [{"formula": "K2SnS3", "space_group": "P-1", "share_of_atoms": 0.5, "formation_energy_eV_per_atom": -1.102, "structure_is_from": "the Materials Project"}, {"formula": "Rb2SnS3", "space_group": "P-1", "share_of_atoms": 0.5, "formation_energy_eV_per_atom": -1.118, "structure_is_by_analogy": true}], "energy_above_that_mixture_meV_per_atom": -3}, "structure": {"cell": {"a": 6.809, "b": 7.551, "c": 8.278, "alpha": 75.75, "beta": 72.46, "gamma": 66.35}, "sites": [["Rb", "2i", 0.1491, 0.4615, 0.1909], ["K", "2i", 0.416, 0.7942, 0.3706], ["Sn", "2i", 0.1452, 0.9335, 0.8041], ["S", "2i", 0.1375, 0.175, 0.5645], ["S", "2i", 0.2297, 0.0404, 0.0286], ["S", "2i", 0.3449, 0.6056, 0.7701]], "relaxed_in": "r²SCAN+rVV10", "before_relaxation": {"source": "a calculated one from the Open Quantum Materials Database", "space_group": "P-1", "cell": {"a": 6.946, "b": 7.725, "c": 8.483, "alpha": 76.11, "beta": 71.76, "gamma": 66.06}, "sites": [["Rb", "2i", 0.1581, 0.4547, 0.191], ["K", "2i", 0.4116, 0.7927, 0.3761], ["Sn", "2i", 0.1436, 0.9329, 0.807], ["S", "2i", 0.1364, 0.1711, 0.573], ["S", "2i", 0.2322, 0.032, 0.0281], ["S", "2i", 0.3386, 0.6093, 0.7698]]}}, "notes_on_the_results": {"notes": ["Through its 4 S, Sn shares an edge with 1 Sn. That count leaves out Rb and K.", "The relaxed crystal is itself among the listed phases, one from OQMD.", "No moments survive from a start with parallel spins.", "The band gap is indirect, from a point near k = (0.04, 0.23, 0.33) to Γ. The least direct gap lies at Γ. Here k is in the reciprocal axes of the conventional cell."], "on_the_method": {"known_error": "On compounds with a large volume per atom in our tests, it missed measured formation enthalpies by 0.06 eV per atom and volumes by 1.7% on average. Its competing phases and elements may have used any of our builds. Put on one zero, their energies agreed within 0.13 meV per atom in nine of ten, but about one magnetic run in fifty ended in another state."}}, "run_times": {"relaxation_and_ground_state": ["The learned potential PET-MAD, first guess at the structure, which DFT may not use (12 atoms): 12 s on 4 vCPUs (AMD EPYC).", "r²SCAN+rVV10 single point, 2 runs (12 atoms): 6 s (36 k-points, spin-polarised) and 11 s (120 k-points) on 16 vCPUs.", "r²SCAN+rVV10 single point (12 atoms, 18 k-points): 9 s on 4 vCPUs (Intel Xeon).", "r²SCAN+rVV10 relaxation (12 atoms, 36 k-points, 6 steps): 14 s on 16 vCPUs (Intel Xeon).", "r²SCAN+rVV10 single point with band energies, 3 runs (12 atoms, 36 k-points): from 7 s (bands at 30 k-points) to 14 s (bands at 105 k-points) on 16 vCPUs (Intel Xeon), summing to 32 s.", "r²SCAN+rVV10+SOC single point with band energies (12 atoms, 18 k-points, bands at 14 k-points): 23 s on 16 vCPUs (Intel Xeon).", "Together these used 24 vCPU-minutes."]}}